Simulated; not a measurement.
{"formula": "Sr2MgAu4Si3", "space_group": "P-4m2", "property": "Bader charges", "method": {"name": "r²SCAN, with Bader's analysis of the density", "program": "our DFT code", "known_error": "In our tests on over 100 crystals, our DFT code's and VASP's mean charges of an element differed by 0.01 e in the median, and by about 0.3 e at most, in perchlorates, where our DFT code's match a calculation with all the electrons."}, "notes": ["Sites are numbered by element in the order of the structure's list, and are given only where an element's atoms differ by 0.05 e or more.", "A Bader charge is not an oxidation state: in a salt it's usually smaller, and in an alloy it also counts how the atoms share the space.", "Our own script averages the atoms' charges, and gives any maximum of the density on a bond between two like atoms of a non-metal or metalloid to those atoms.", "Electrons between the atoms, as in an electride, count as an atom's unless the density has a maximum there.", "The values leave out spin–orbit coupling."], "values": {"mean_charges_e": {"Sr": 1.42, "Mg": 1.55, "Au": -1.25, "Si": 0.21}, "charges_of_unlike_sites_e": {"Au1": -0.86, "Au2": -0.85, "Au3": -1.65, "Si1": -0.07, "Si2": 0.35}, "mean_basin_volumes_Å3": {"Sr": 18.2, "Mg": 6.4, "Au": 27.4, "Si": 17.7}}, "structure": {"cell": {"a": 4.409, "c": 10.573}, "sites": [["Sr", "2g", 0, 0.5, 0.2587], ["Mg", "1a", 0, 0, 0], ["Au", "1c", 0.5, 0.5, 0.5], ["Au", "1d", 0, 0, 0.5], ["Au", "2g", 0, 0.5, 0.8622], ["Si", "1b", 0.5, 0.5, 0], ["Si", "2g", 0, 0.5, 0.6281]], "relaxed_in": "r²SCAN", "starting_structure": "a calculated one from the Alexandria database"}, "ground_state": {"method": "r²SCAN", "program": "our DFT code", "energy_above_hull_meV_per_atom": 41, "magnetic_order": "none"}, "run_times": {"this_property": ["Our DFT code, r²SCAN single point with Bader charges (10 atoms, 432 k-points): 42 s on 4 vCPUs (AMD EPYC)."]}}